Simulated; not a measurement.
{"formula": "Sc4Mg3Ag", "space_group": "P4/mmm", "property": "orbital make-up of the electronic states", "method": {"name": "r²SCAN, with Löwdin's projections of the states", "program": "our DFT code", "known_error": "In our tests on 61 crystals, our DFT code and VASP agreed within 0.05 eV on a centre and 1 point on a share nine times in ten, but another choice of orbitals often changes a share by 10 to 60% of itself, and typically moves a centre by 0.1 eV, or by 0.3 for an early metal's d and 0.7 for a metal's p."}, "notes": ["Our DFT code projects the states on free atoms' orbitals, made orthogonal by Löwdin's method, and our own script averages over energy, so counts and shares are approximate.", "A shell's centre is the mean energy of the middle 80% of its filled states, over all its element's atoms, and its marks are the means around their 10% and 90% points. Its count includes its share of the bonds, so a formally empty shell has one too.", "Energies are from the Fermi level, and states are counted down to −12 eV, or −17 for Sc 3d. A shell may have gaps between its marks, so its centre is a mean and needn't be a level. Weight in a distant band can pull a mark far out, and the centre too.", "Densities of states are of both spins, and are converged to about 5%, except beside narrow peaks and in dips. Those at the Fermi level are averaged over about 0.1 eV, so beside a steep edge they take in its tail.", "The rest of the states lies in shells that aren't named, such as most elements' outer s, or in no orbital, as between the atoms. Most metals' empty p shells aren't projected on, so their neighbours' counts and shares take in part of that weight.", "The d shell of Sc is wide enough to take in part of the neighbours' states, so its weight in the filled states and at the Fermi level can be too high."], "caution": "The crystal's structure or ground state is in some doubt; see the notes after the results.", "structure": {"cell": {"a": 3.531, "c": 14.33}, "sites": [["Sc", "2g", 0, 0, 0.1301], ["Sc", "2g", 0, 0, 0.3866], ["Mg", "1c", 0.5, 0.5, 0], ["Mg", "2h", 0.5, 0.5, 0.2562], ["Ag", "1d", 0.5, 0.5, 0.5]], "relaxed_in": "r²SCAN", "starting_structure": "a calculated one from the Alexandria database"}, "values": {"filled_shells": {"Sc 3d": {"electrons_per_atom": 2.0, "centre_eV": -1.06, "lower_mark_eV": -3.2, "upper_mark_eV": -0.2}, "Ag 4d": {"electrons_per_atom": 9.7, "centre_eV": -5.31, "lower_mark_eV": -5.6, "upper_mark_eV": -4.8}}, "states_at_the_fermi_level_per_eV_per_atom": 0.75, "mean_states_per_eV_per_atom_in_ranges_from_the_fermi_level": {"−1.5 to 0 eV": 0.76, "−0.3 to 0 eV": 0.92, "0 to 0.3 eV": 0.88, "0 to 1.5 eV": 1.07}, "shares_at_the_fermi_level_percent": {"Sc 3d": 72, "Ag 4d": 1, "the rest": 27}, "states_at_the_fermi_level_per_eV_per_atom_of_its_element": {"Sc 3d": 1.08, "Ag 4d": 0.065}}, "ground_state": {"method": "r²SCAN", "program": "our DFT code", "energy_above_hull_meV_per_atom": 5, "magnetic_order": "antiferromagnetic", "kind_of_order_is_decided_in_this_method": false}, "notes_on_the_results": {"notes": ["Within 1.5 eV of the Fermi level the density of states, per eV and atom and averaged over about 0.1 eV, is highest (1.59) at +1.35 eV. Within 1.5 eV of the Fermi level it is lowest (0.40) at the lower end of that range.", "The remaining notes are on the crystal's structure and ground state.", "The magnetic order is undecided, since the lowest states are too close to rank with confidence. DFT often gives a metal weak moments that the real one lacks, so this one's may not be real."]}, "run_times": {"this_property": ["Our DFT code, r²SCAN single point with density of states (8 atoms, 300 k-points, 1,805-point k-mesh for the density of states, spin-polarised): 51 s on 16 vCPUs (AMD EPYC)."]}}